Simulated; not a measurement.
{"formula": "Ba4B2ON4", "space_group": "Cmce", "property": "point defect", "of": {"defect": "O vacancy"}, "method": {"name": "r²SCAN supercell at one k-point, searched from several starting structures in PBEsol, corrected for its size, and set against HSE06's band edges", "program": "VASP 6.6.1, with our DFT code for the band edges and the permittivity, and pydefect 0.10.1 for the correction", "known_error": "Seven anion vacancies' levels were 0.6 eV from measured ones on average; formation energies were 0.5 eV off for Schottky and Frenkel pairs, nearly all in halides, and a like calculation of neutral oxygen vacancies was 0.8 eV off."}, "notes": ["Charges from +2 to 0 were calculated, in a supercell of 66 atoms whose images lie 10.3 Å apart. There, at one mean-value k-point, away from Γ, VASP relaxed five defect structures with PBEsol, and then, with r²SCAN, the best at each charge that the defect held. A relaxation stops, often at its first step in the second functional, once it is predicted to gain under 4 meV more in the first or 8 meV in the second, and that gain is counted. One that runs out of steps may have up to 50 meV left. The size correction (after Kumagai and Oba) uses a static permittivity of 16.3 to 18.0 by axis.", "The remaining notes are on the crystal's structure and ground state.", "The gap in r²SCAN is typically 20 to 30% too narrow, by our tests."], "caution": "Some of these results are doubtful; see the notes after them.", "structure": {"cell": {"a": 15.813, "b": 7.295, "c": 7.323}, "sites": [["Ba", "8d", 0.1741, 0, 0], ["Ba", "8f", 0, 0.1936, 0.3065], ["B", "8d", 0.3623, 0, 0], ["O", "4a", 0, 0, 0], ["N", "16g", 0.1342, 0.13, 0.6289]], "relaxed_in": "r²SCAN", "starting_structure": "a measured one from the Crystallography Open Database"}, "values": {"host_band_gap_eV": 4.0, "stable_charges": [2, 1, 0], "further_charges_may_be_stable": true, "transition_levels": [{"charges": "+2/+1", "above_valence_band_eV": 1.84, "below_conduction_band_eV": 2.16}, {"charges": "+1/0", "above_valence_band_eV": 3.22, "below_conduction_band_eV": 0.78}], "formation_energy_with_fermi_level_at_valence_band_top_eV": {"+2": -4.12, "+1": -2.28, "0": 0.94}, "formation_energy_with_fermi_level_in_mid_gap_eV": -0.28, "growth_for_these_energies": {"favours_the_defect": "most", "chemical_potentials_from_elements_at_0_K_eV": {"O": -5.5}, "in_equilibrium_with": ["solid Ba₃B₂N₄ from the Materials Project", "solid Ba₂O from our own calculations"]}, "opposite_growth": {"chemical_potentials_from_elements_at_0_K_eV": {"O": -4.5}, "in_equilibrium_with": ["N₂ gas at 1000 K and 1 bar", "solid BaO from the Materials Project", "solid BaBON (structure by analogy)"], "adds_to_formation_energy_eV": 0.99}, "unpaired_electrons": {"+2": 0, "+1": 1, "0": 0}, "capture_of_a_carrier": {"charge_before": 2, "captures": "electron", "zero_phonon_line_eV": 2.16, "relaxation_energy_eV": 0.62, "mean_phonon_energy_meV": 42, "huang_rhys_factor": 14.6, "classical_barrier_to_nonradiative_capture_eV": 0.96, "emission_peak_if_radiative_eV": 1.54, "emission_width_at_300_K_eV": 0.46}}, "ground_state": {"method": "r²SCAN", "program": "our DFT code", "energy_above_hull_meV_per_atom": 0, "magnetic_order": "none"}, "notes_on_the_results": {"notes": ["Aligned by the mean electrostatic potential, HSE06's valence-band top lies 0.53 eV below r²SCAN's, and its conduction-band bottom 0.27 eV above r²SCAN's, whose gap is 3.20 eV with the supercell's settings. Unless it is said below, a deep level stays put while those edges move, so its depth changes by that edge's shift.", "At a charge of +2, its 6 nearest Ba (at first 2.65 to 2.75 Å away) move about 0.15 Å outwards. At a charge of +1, with one unpaired electron and 80% of the atoms' spin on six Ba, its 6 nearest Ba (at first 2.65 to 2.75 Å away) move about 0.1 Å outwards. At a charge of 0, its 6 nearest Ba (at first 2.65 to 2.75 Å away) move about 0.05 Å outwards.", "At a charge of +2 the defect can capture an electron from the conduction-band bottom, which frees 2.16 eV. The atoms then move, by 2.4 amu^½ Å in mass-weighted distance, and give 0.62 eV to phonons, so the emission peaks at 1.54 eV. Of that relaxation, 0.33 eV is the correction for the cell's size, mostly for the ions' polarisation beyond it. The motion and its forces are only those within the cell. By the forces that set off that motion, the phonons' mean energy is 42 meV, and so the Huang–Rhys factor is 15. That makes the band 0.38 eV wide at half its height in the cold, and 0.46 eV at 300 K. The two states' parabolas cross 0.96 eV up, which is the classical barrier to capture without light. Any error in HSE06's gap passes into these energies. Stiff modes rule the phonons' mean energy, so the Huang–Rhys factor is a lower bound. The electron is taken from its band's edge, though by this method it first traps itself in this crystal, by at least 0.18 eV, which would lower the zero-phonon line by as much. In our tests in GaN, this method's emission peaks were 0.15 to 0.9 eV too low.", "No run was made at a negative charge, since the search stops where PBEsol shows no level of the defect's own for more electrons, so such a state isn't ruled out.", "N₂ and O₂ are taken as no richer than at 1000 K and 1 bar, and all else is at 0 K. With the Fermi level less than 2.28 eV above the valence-band top its energy is below zero, so it would form until it had pushed the Fermi level back.", "HSE06 often makes so wide a gap too narrow, by a few tenths of an eV or, in the widest, by over 2 eV, so levels may lie further from one edge or both than is given, and one just inside the true gap may be missed. The edges' error also passes into the formation energies of charged states, and of those with a shallow or localised carrier."]}, "run_times": {"this_property": ["Our DFT code, r²SCAN single point (22 atoms, 36 k-points): 8 s on 4 vCPUs (AMD EPYC).", "Our DFT code, HSE06 single point with band energies, 2 runs (22 atoms, 3×3×3 k-mesh): 55 s (bands at 1 k-point) and 2.9 min (bands at 2 k-points) on 16 vCPUs.", "Our DFT code, r²SCAN single point with band energies (22 atoms, 48 k-points, bands at 4 k-points): 15 s on 4 vCPUs (AMD EPYC).", "Our DFT code, r²SCAN DFPT Γ-point phonons, permittivity and Born charges with their ground state (22 atoms, 36 k-points, further k-points of its own for the field's response): 55 s on 16 vCPUs (AMD EPYC).", "pydefect, finite-size charge corrections, 9 runs: 1 to 3 s each on 4 vCPUs (AMD EPYC), summing to 21 s.", "Its runs, timed or not, include those on the perfect crystal, and any on an element, but not those behind its hull of competing phases."]}}